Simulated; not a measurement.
{"formula": "Y3PtAu2In3", "space_group": "P-62m", "property": "Mössbauer parameters", "of": {"nucleus": "197Au"}, "method": {"name": "r²SCAN", "program": "dft", "known_error": "Those of linear gold(I) were 11 to 38% too small, and those of square-planar gold(III) up to 1.9 mm/s off, most of all where the measured one is near zero."}, "notes": ["Spin–orbit coupling is left out, which can move the gradients at and beside Pt, Au and In. In our tests it moved some heavy elements' by next to nothing, and Bi's in Bi₂Se₃ by over half.", "The line was fitted to shifts from −1.47 to +2.45 mm/s, so one outside that range may be further off."], "structure": {"cell": {"a": 7.673, "c": 3.957}, "sites": [["Y", "3f", 0.4019, 0, 0], ["Pt", "1a", 0, 0, 0], ["Au", "2d", "1/3", "2/3", 0.5], ["In", "3g", 0.7449, 0, 0.5]], "relaxed_in": "r²SCAN", "starting_structure": "a calculated one from the Open Quantum Materials Database"}, "values": {"sites": {"Au": {"isomer_shift_mm_per_s": null, "quadrupole_splitting_mm_per_s": 2.78, "Vzz_1e21_V_per_m2": 26.2, "asymmetry": 0, "Vzz_axis": "along c"}}}, "ground_state": {"method": "r²SCAN", "program": "dft", "energy_above_hull_meV_per_atom": 0, "magnetic_order": "none"}, "notes_on_the_results": {"notes": ["The parameters are for atoms at rest. Velocities are for the γ ray of 77.3 keV. The splitting has the sign of eQVzz, for the ground level's tabulated quadrupole moment Q of +547 mb (Stone, IAEA, INDC(NDS)-0833, 2021).", "At Au the isomer shift comes out as +5.35 mm/s.", "By Löwdin's projections in the DFT code, Au's d orbitals hold 9.55 electrons, and dxy + dx²−y² − (dxz + dyz)/2 − dz² is −0.01, with z along the axis of Vzz. These counts move charge from anions to cations, so they compare only between sites with like neighbours, and to about 0.03 electron. A positive imbalance makes Vzz more positive, but uneven p orbitals, which aren't counted, often outweigh it.", "The isomer shift is against a source in Pt, from the density at the nucleus by a straight line that is fitted to the measured shifts of 12 sites. It misses those by nearly a fifth of their range, so the shift isn't given as a value."]}, "run_times": {"this_property": ["r²SCAN single point with electric field gradients (9 atoms, 2,541 k-points): 3.5 min on 4 vCPUs (Intel Xeon).", "r²SCAN single point with electric field gradients on a coarser k-mesh as a check (9 atoms, 1,296 k-points): 80 s on 4 vCPUs (Intel Xeon).", "r²SCAN single point (9 atoms, 637 k-points): 45 s on 4 vCPUs (AMD EPYC).", "Together these used 22 vCPU-minutes."]}}